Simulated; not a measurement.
{"formula": "Zr4Te5Se", "space_group": "C2/m", "property": "orbital make-up of the electronic states", "method": {"name": "r²SCAN+rVV10, with Löwdin's projections of the states", "program": "our DFT code", "known_error": "In our tests on 61 crystals, our DFT code and VASP agreed within 0.05 eV on a centre and 1 point on a share nine times in ten, but another choice of orbitals often changes a share by 10 to 60% of itself, and typically moves a centre by 0.1 eV, or by 0.3 for an early metal's d and 0.7 for a metal's p."}, "notes": ["Our DFT code projects the states on free atoms' orbitals, made orthogonal by Löwdin's method, and our own script averages over energy, so counts and shares are approximate.", "A shell's centre is the mean energy of the middle 80% of its filled states, over all its element's atoms, and its marks are the means around their 10% and 90% points. Its count includes its share of the bonds, so a formally empty shell has one too.", "Energies are from the Fermi level, and states are counted down to −17 eV. A shell may have gaps between its marks, so its centre is a mean and needn't be a level. Weight in a distant band can pull a mark far out, and the centre too.", "Densities of states are of both spins, and are converged to about 5%, except beside narrow peaks and in dips. Those at the Fermi level are averaged over about 0.1 eV, so beside a steep edge they take in its tail.", "The rest of the states lies in shells that aren't named, such as most elements' outer s, or in no orbital, as between the atoms. Most metals' empty p shells aren't projected on, so their neighbours' counts and shares take in part of that weight.", "These states are calculated without spin–orbit coupling, which would split Se 4p and Te 5p."], "values": {"filled_shells": {"Zr 4d": {"electrons_per_atom": 3.1, "centre_eV": -2.96, "lower_mark_eV": -8.0, "upper_mark_eV": -0.5}, "Te 5s": {"electrons_per_atom": 1.8, "centre_eV": -11.46, "lower_mark_eV": -12.1, "upper_mark_eV": -9.2}, "Te 5p": {"electrons_per_atom": 4.4, "centre_eV": -3.07, "lower_mark_eV": -4.6, "upper_mark_eV": -1.2}, "Se 4p": {"electrons_per_atom": 4.3, "centre_eV": -6.07, "lower_mark_eV": -6.7, "upper_mark_eV": -4.5}}, "states_at_the_fermi_level_per_eV_per_atom": 0.32, "mean_states_per_eV_per_atom_in_ranges_from_the_fermi_level": {"−1.5 to 0 eV": 0.45, "−0.3 to 0 eV": 0.3, "0 to 0.3 eV": 0.35, "0 to 1.5 eV": 0.75}, "shares_at_the_fermi_level_percent": {"Zr 4d": 70, "Te 5p": 24, "Te 5s": 1, "Se 4p": 1, "the rest": 5}, "states_at_the_fermi_level_per_eV_per_atom_of_its_element": {"Zr 4d": 0.55, "Te 5s": 0.004, "Te 5p": 0.15, "Se 4p": 0.017}}, "structure": {"cell": {"a": 17.542, "b": 3.952, "c": 8.027, "beta": 102.26}, "sites": [["Zr", "4i", 0.1532, 0, 0.5735], ["Zr", "4i", 0.4994, 0, 0.7227], ["Te", "2a", 0, 0, 0], ["Te", "4i", 0.3283, 0, 0.6844], ["Te", "4i", 0.3337, 0, 0.16], ["Se", "2c", 0, 0, 0.5]], "relaxed_in": "r²SCAN+rVV10", "starting_structure": "a calculated one from the Alexandria database"}, "ground_state": {"method": "r²SCAN+rVV10", "program": "our DFT code", "energy_above_hull_meV_per_atom": 77, "magnetic_order": "none"}, "notes_on_the_results": {"notes": ["Within 1.5 eV of the Fermi level the density of states, per eV and atom and averaged over about 0.1 eV, is highest (1.44) at +1.25 eV. Within 1.5 eV of the Fermi level it is lowest (0.28) at −0.15 eV."]}, "run_times": {"this_property": ["Our DFT code, r²SCAN+rVV10 single point with density of states (10 atoms, 405 k-points, 2,601-point k-mesh for the density of states): 88 s on 16 vCPUs (AMD EPYC)."]}}